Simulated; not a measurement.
{"material": "amorphous B₁O₁.₂₉N₀.₁₄ on 4H-SiC", "family": "amorphous insulators on GaN and silicon carbide", "design": {"channel": "4H-SiC", "host": "B", "guest": null, "share": 0.3, "nitrogen": 0.1}, "what": "one cell of amorphous B₁O₁.₂₉N₀.₁₄", "formula": "B56N8O72", "method": "Quenched from the melt with the learned potential PET-MAD, which also gave the vibrations, and relaxed with its cell in r²SCAN (our DFT code). The gap with vibrations is from one snapshot, so its difference from the gap at rest is noisy. A gap is at Γ. It passes over one filled level for every 20 anions, and up to as many empty ones that are spread over fewer than ten atoms. The optical permittivity is from r²SCAN in VASP.", "check_against_measurements": {"summary": "Barriers for holes were compared with 18 photoemission values from three groups, mostly of simple oxides on GaN. A change of insulator within one group's values was 0.63 eV off, against 1.03 eV for predicting no change, but among the metal oxides alone it was hardly better than predicting no change. Barriers for electrons failed the same check (1.6 eV off, no better than no change), and oxynitrides, the interface's own dipole and the other properties are unchecked.", "properties": {"barrier for holes": {"bar": "missed, with an error in a change of 0.63 eV, where 0.5 was allowed and predicting no change gives 1.03", "least_change_taken_as_resolved": "0.65 eV"}}, "failed": {"barrier for electrons": "an error in a change of 1.63 eV, against a bar of 0.50 and 1.60 for predicting no change"}}, "known_limit": "Against 12 measured cases on GaN and SiC, ten of this method's conduction edges were within about 0.8 eV, as often high as low. MgO's was about 3 eV too low, and that of an oxide of Al and Ti 1.5 eV too high. So a change in the barrier for electrons between insulators was no better than predicting none.", "caveats": ["By our own rule, a cell is partly crystallised if its cations' strongest Bragg peak is over half a perfect crystal's. Glassy ones have 0.15 to 0.4 of it, and some lie between.", "The hybrid's gaps of these glasses can miss those of real films by about 2 eV either way. Silica's is 9.9 eV against a measured 8.9 (Afanas'ev and Stesmans, 2000), and MgO's barriers on GaN are 2.3 eV for holes and 0.1 for electrons, against a measured 1.2 and 2.8 (Supardan and colleagues, 2019)."], "quench_ps": 13.8, "partly_crystallised": false, "density_g_cm3": 1.521, "optical_permittivity_zz": 2.055, "gap_ev": {"r2scan": 5.819, "hse06": 6.706, "dielectric_dependent_pbe0": 9.574, "dielectric_dependent_pbe0_with_vibrations": 9.191}, "cations": {"B": {"anions_around": 2.929, "median_bond_angstrom": 1.371}}, "largest_force_left_ev_angstrom": 0.031, "structure_from_learned_potential": {"lattice_angstrom": [[12.66, 0.0, 0.0], [0.0, 12.66, 0.0], [0.0, 0.0, 12.66]], "sites_fractional": [["O", 0.8928, 0.8241, 0.4599], ["O", 0.7091, 0.2828, 0.6473], ["O", 0.907, 0.0442, 0.9346], ["B", 0.657, 0.205, 0.0269], ["O", 0.3366, 0.806, 0.3789], ["B", 0.3602, 0.7061, 0.64], ["B", 0.668, 0.5525, 0.8383], ["O", 0.5261, 0.0721, 0.6925], ["O", 0.8672, 0.5472, 0.3588], ["O", 0.4642, 0.4668, 0.5056], ["O", 0.2286, 0.4674, 0.122], ["B", 0.9198, 0.7464, 0.1835], ["B", 0.2746, 0.5655, 0.9336], ["O", 0.9304, 0.8599, 0.9397], ["B", 0.6056, 0.298, 0.6779], ["B", 0.9754, 0.7736, 0.9879], ["O", 0.0195, 0.6987, 0.9258], ["B", 0.8347, 0.5666, 0.7485], ["O", 0.1389, 0.8757, 0.181], ["B", 0.5426, 0.3917, 0.5181], ["B", 0.1499, 0.1277, 0.1682], ["O", 0.7026, 0.0505, 0.2736], ["B", 0.8799, 0.5244, 0.4665], ["O", 0.4747, 0.6701, 0.8995], ["O", 0.6297, 0.396, 0.4558], ["B", 0.6862, 0.3405, 0.3838], ["O", 0.1738, 0.1346, 0.0622], ["O", 0.2818, 0.218, 0.5416], ["B", 0.0875, 0.7273, 0.8438], ["O", 0.432, 0.7042, 0.7214], ["O", 0.0174, 0.967, 0.0674], ["O", 0.95, 0.4676, 0.5211], ["B", 0.1447, 0.93, 0.8241], ["O", 0.311, 0.6093, 0.2128], ["B", 0.5797, 0.3903, 0.8342], ["O", 0.8518, 0.995, 0.531], ["O", 0.1896, 0.2043, 0.8888], ["O", 0.1675, 0.3181, 0.0344], ["B", 0.7689, 0.2216, 0.8724], ["B", 0.9159, 0.4425, 0.6226], ["B", 0.7751, 0.5937, 0.3994], ["B", 0.7343, 0.7475, 0.131], ["B", 0.4816, 0.0184, 0.7792], ["N", 0.3033, 0.615, 0.834], ["O", 0.6947, 0.6431, 0.3503], ["B", 0.3521, 0.5692, 0.3014], ["B", 0.3663, 0.7233, 0.4434], ["N", 0.5743, 0.3011, 0.7867], ["O", 0.6391, 0.2297, 0.1291], ["O", 0.8826, 0.3435, 0.6414], ["O", 0.941, 0.7705, 0.2883], ["N", 0.9905, 0.7794, 0.1026], ["O", 0.8618, 0.0788, 0.3629], ["B", 0.8006, 0.3052, 0.7007], ["O", 0.2947, 0.6156, 0.0277], ["B", 0.6946, 0.2617, 0.2144], ["O", 0.8369, 0.6714, 0.7726], ["B", 0.8535, 0.295, 0.309], ["O", 0.5901, 0.4845, 0.8757], ["B", 0.3722, 0.8344, 0.2815], ["B", 0.6453, 0.634, 0.2552], ["O", 0.8029, 0.2645, 0.2176], ["O", 0.7884, 0.5759, 0.507], ["N", 0.664, 0.6636, 0.859], ["B", 0.207, 0.1972, 0.6175], ["O", 0.747, 0.5084, 0.779], ["O", 0.1213, 0.645, 0.7818], ["B", 0.8415, 0.0431, 0.8472], ["O", 0.8138, 0.9042, 0.307], ["O", 0.605, 0.5347, 0.2316], ["O", 0.2372, 0.1662, 0.7157], ["B", 0.8578, 0.8883, 0.5404], ["B", 0.0451, 0.2256, 0.3108], ["O", 0.1577, 0.0312, 0.82], ["O", 0.3949, 0.4686, 0.3226], ["B", 0.0505, 0.1867, 0.4996], ["B", 0.2798, 0.5622, 0.1202], ["O", 0.2291, 0.4667, 0.9341], ["B", 0.4049, 0.6631, 0.8186], ["O", 0.2582, 0.6723, 0.6556], ["B", 0.4181, 0.5129, 0.4223], ["O", 0.7442, 0.8295, 0.7992], ["B", 0.2082, 0.4165, 0.0281], ["O", 0.7411, 0.8182, 0.0502], ["B", 0.2182, 0.9446, 0.209], ["B", 0.9498, 0.9575, 0.9815], ["B", 0.3554, 0.1526, 0.5025], ["N", 0.5151, 0.0499, 0.2971], ["O", 0.7366, 0.2513, 0.9707], ["O", 0.0821, 0.1978, 0.2137], ["O", 0.5786, 0.8095, 0.9561], ["B", 0.5398, 0.4991, 0.1588], ["O", 0.8274, 0.843, 0.6329], ["O", 0.9152, 0.5224, 0.6952], ["O", 0.8145, 0.2934, 0.807], ["O", 0.5853, 0.1397, 0.9788], ["O", 0.5322, 0.3232, 0.6002], ["O", 0.5146, 0.002, 0.8769], ["B", 0.1939, 0.1343, 0.809], ["B", 0.7495, 0.7227, 0.8104], ["O", 0.9592, 0.2897, 0.3205], ["B", 0.1751, 0.2186, 0.9953], ["B", 0.2256, 0.6414, 0.7542], ["O", 0.3864, 0.9836, 0.7325], ["B", 0.7923, 0.0095, 0.3139], ["O", 0.39, 0.7468, 0.5459], ["O", 0.6046, 0.9099, 0.1989], ["B", 0.5904, 0.0396, 0.9443], ["O", 0.4823, 0.4648, 0.0897], ["B", 0.6617, 0.8662, 0.9946], ["N", 0.374, 0.6182, 0.4032], ["O", 0.1032, 0.206, 0.5924], ["N", 0.1267, 0.8315, 0.8317], ["O", 0.8552, 0.9752, 0.7645], ["O", 0.6659, 0.9729, 0.9845], ["O", 0.7939, 0.3352, 0.3917], ["O", 0.4655, 0.7897, 0.2467], ["O", 0.9513, 0.1473, 0.5127], ["O", 0.8246, 0.6963, 0.1622], ["B", 0.8898, 0.0733, 0.467], ["B", 0.4291, 0.0416, 0.6486], ["B", 0.8103, 0.8843, 0.7313], ["O", 0.0968, 0.1964, 0.4023], ["B", 0.8839, 0.834, 0.3528], ["B", 0.6048, 0.0027, 0.2554], ["O", 0.3175, 0.9052, 0.2223], ["O", 0.3926, 0.1732, 0.4014], ["O", 0.1979, 0.049, 0.2247], ["O", 0.3903, 0.0635, 0.5524], ["N", 0.6353, 0.7234, 0.1845], ["O", 0.7654, 0.1183, 0.8383], ["O", 0.6356, 0.2965, 0.299], ["B", 0.0511, 0.8771, 0.1207], ["B", 0.5634, 0.8108, 0.2094], ["B", 0.5715, 0.7153, 0.9054], ["B", 0.4552, 0.1115, 0.3475]]}, "structure_after_r2scan": {"lattice_angstrom": [[12.598, 0.31, -0.023], [0.31, 12.902, -0.149], [-0.023, -0.149, 12.565]], "sites_fractional": [["O", 0.8876, 0.8328, 0.4637], ["O", 0.7131, 0.2862, 0.6459], ["O", 0.9194, 0.0511, 0.9356], ["B", 0.6468, 0.2071, 0.0172], ["O", 0.3389, 0.8006, 0.3918], ["B", 0.3719, 0.7021, 0.6512], ["B", 0.6656, 0.5694, 0.8322], ["O", 0.5204, 0.0947, 0.6905], ["O", 0.8865, 0.5394, 0.3547], ["O", 0.4506, 0.4599, 0.5128], ["O", 0.2397, 0.4641, 0.1249], ["B", 0.928, 0.7572, 0.1855], ["B", 0.2904, 0.5601, 0.9402], ["O", 0.9375, 0.8693, 0.9425], ["B", 0.6072, 0.3034, 0.6728], ["B", 0.9815, 0.783, 0.9906], ["O", 0.0231, 0.7042, 0.9285], ["B", 0.8337, 0.5733, 0.744], ["O", 0.1433, 0.8781, 0.1922], ["B", 0.5339, 0.3869, 0.5151], ["B", 0.1582, 0.1237, 0.1645], ["O", 0.6786, 0.0413, 0.2684], ["B", 0.8907, 0.5135, 0.4625], ["O", 0.4784, 0.6895, 0.9179], ["O", 0.6173, 0.3978, 0.4483], ["B", 0.6745, 0.3419, 0.3747], ["O", 0.1859, 0.1336, 0.0598], ["O", 0.2599, 0.2059, 0.5395], ["B", 0.099, 0.7242, 0.8525], ["O", 0.442, 0.704, 0.7351], ["O", 0.0312, 0.9705, 0.0681], ["O", 0.9571, 0.4544, 0.5208], ["B", 0.1645, 0.9182, 0.8376], ["O", 0.3005, 0.6105, 0.222], ["B", 0.5775, 0.4133, 0.8253], ["O", 0.8166, 0.9966, 0.5312], ["O", 0.2003, 0.1959, 0.8845], ["O", 0.205, 0.3111, 0.0339], ["B", 0.769, 0.2303, 0.8736], ["B", 0.9184, 0.4401, 0.6232], ["B", 0.7899, 0.5861, 0.3905], ["B", 0.7424, 0.76, 0.1366], ["B", 0.4903, 0.0218, 0.765], ["N", 0.3208, 0.6102, 0.8432], ["O", 0.7122, 0.6375, 0.338], ["B", 0.3401, 0.5682, 0.311], ["B", 0.3667, 0.7179, 0.4552], ["N", 0.5741, 0.3249, 0.7789], ["O", 0.626, 0.2191, 0.1222], ["O", 0.885, 0.3463, 0.6468], ["O", 0.9453, 0.7828, 0.2919], ["N", 0.9972, 0.7903, 0.106], ["O", 0.8375, 0.067, 0.3595], ["B", 0.8017, 0.3106, 0.7031], ["O", 0.2929, 0.6137, 0.0355], ["B", 0.6815, 0.2505, 0.2087], ["O", 0.8375, 0.6759, 0.7713], ["B", 0.8421, 0.2843, 0.3007], ["O", 0.5855, 0.5074, 0.8658], ["B", 0.376, 0.8256, 0.2948], ["B", 0.652, 0.6396, 0.2491], ["O", 0.7906, 0.2454, 0.2125], ["O", 0.7952, 0.566, 0.4986], ["N", 0.665, 0.6775, 0.86], ["B", 0.1907, 0.1722, 0.614], ["O", 0.7441, 0.5217, 0.7708], ["O", 0.1364, 0.64, 0.793], ["B", 0.85, 0.0499, 0.8501], ["O", 0.7925, 0.8949, 0.3098], ["O", 0.5985, 0.5498, 0.2265], ["O", 0.2271, 0.1384, 0.7095], ["B", 0.8419, 0.8939, 0.544], ["B", 0.0354, 0.2061, 0.3069], ["O", 0.1835, 0.0165, 0.8394], ["O", 0.3809, 0.4666, 0.3292], ["B", 0.0303, 0.1596, 0.4968], ["B", 0.2786, 0.5609, 0.127], ["O", 0.2587, 0.4591, 0.9365], ["B", 0.4154, 0.6667, 0.8333], ["O", 0.2712, 0.6683, 0.6655], ["B", 0.4045, 0.509, 0.4305], ["O", 0.7492, 0.8367, 0.8093], ["B", 0.2343, 0.4104, 0.0291], ["O", 0.7466, 0.8378, 0.0652], ["B", 0.2251, 0.9418, 0.2159], ["B", 0.9614, 0.9643, 0.9829], ["B", 0.3444, 0.1554, 0.4943], ["N", 0.4896, 0.0645, 0.2697], ["O", 0.7253, 0.2589, 0.9697], ["O", 0.0831, 0.19, 0.2103], ["O", 0.5856, 0.8231, 0.9677], ["B", 0.5368, 0.5136, 0.1519], ["O", 0.8221, 0.8487, 0.6378], ["O", 0.915, 0.5247, 0.6908], ["O", 0.812, 0.3014, 0.8106], ["O", 0.5812, 0.1474, 0.9562], ["O", 0.534, 0.3128, 0.59], ["O", 0.5258, 0.9997, 0.8614], ["B", 0.2015, 0.1172, 0.8118], ["B", 0.7515, 0.7313, 0.8137], ["O", 0.9475, 0.2714, 0.3157], ["B", 0.1958, 0.214, 0.9931], ["B", 0.2414, 0.6366, 0.7639], ["O", 0.4088, 0.9749, 0.7071], ["B", 0.7681, 0.9991, 0.3116], ["O", 0.4009, 0.7391, 0.5564], ["O", 0.5767, 0.9101, 0.1873], ["B", 0.5914, 0.045, 0.9346], ["O", 0.481, 0.4755, 0.0835], ["B", 0.6654, 0.8811, 0.0059], ["N", 0.3627, 0.6146, 0.4144], ["O", 0.0856, 0.1702, 0.5905], ["N", 0.1416, 0.8238, 0.844], ["O", 0.8567, 0.9764, 0.7704], ["O", 0.6657, 0.9853, 0.9886], ["O", 0.7835, 0.3403, 0.3775], ["O", 0.4722, 0.7792, 0.2617], ["O", 0.928, 0.1334, 0.5105], ["O", 0.8357, 0.7067, 0.1617], ["B", 0.8613, 0.0661, 0.4653], ["B", 0.4365, 0.05, 0.6352], ["B", 0.8107, 0.8887, 0.7391], ["O", 0.0773, 0.1644, 0.3988], ["B", 0.876, 0.8374, 0.3561], ["B", 0.5796, 0.0043, 0.2411], ["O", 0.323, 0.8975, 0.2353], ["O", 0.374, 0.1842, 0.3937], ["O", 0.2094, 0.0466, 0.2204], ["O", 0.3975, 0.0723, 0.5387], ["N", 0.6436, 0.7308, 0.1841], ["O", 0.7761, 0.1284, 0.8391], ["O", 0.6233, 0.2921, 0.2932], ["B", 0.0589, 0.8823, 0.1258], ["B", 0.5594, 0.8093, 0.2087], ["B", 0.5754, 0.7314, 0.9153], ["B", 0.4358, 0.1263, 0.3302]]}, "run_times": ["r²SCAN and HSE06 on the channel's crystal in our DFT code (8 atoms): 8 s on 16 vCPUs (Intel Xeon).", "melt, quench and vibrations of the glass with PET-MAD, 6 runs (136 atoms): 3,116 to 3,662 s each on 4 vCPUs (AMD EPYC).", "r²SCAN relaxation of the glass in our DFT code, 6 runs (136 atoms): 267 to 614 s each on 16 vCPUs (AMD EPYC).", "levels of the glass in our DFT code, once with HSE06 and twice with dielectric-dependent PBE0, 6 runs (136 atoms): 263 to 459 s each on 16 vCPUs (AMD EPYC, Intel Xeon).", "melt and quench of the insulator on the channel with PET-MAD, 10 runs (306 atoms): 1,267 to 2,378 s each on 16 vCPUs (AMD EPYC).", "r²SCAN relaxation of the stack in our DFT code, 10 runs (402 atoms): 190 to 589 s each on 16 vCPUs (AMD EPYC, Intel Xeon)."]}